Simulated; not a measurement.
{"formula": "Na2YUTe4", "space_group": "P2/m", "property": "refractive index and optical absorption", "method": {"name": "r²SCAN+rVV10 by independent particles, moved to HSE06's gap, without excitons, local fields, phonons or spin–orbit coupling", "program": "dft", "known_error": "We have no test on magnets, and in our tests on 54 other crystals with direct gaps over 1.2 eV, it missed the refractive index measured below the gap by 3% on average."}, "notes": ["Spin–orbit coupling, which is left out, splits a partly filled f shell, and may change the gap and this spectrum markedly.", "The onsets share the error of HSE06's gap. We have no test on such magnets, and in our tests on four magnetic dioxides of actinides HSE06 missed the measured gap by 0.3 eV on average.", "The remaining notes are on the crystal's structure and ground state.", "A partly filled 5f shell has several states in r²SCAN, and a calculation can end in one that is up to 0.1 eV per atom above the lowest, with another gap and another ranking of the magnetic orders.", "The ground state's moments on uranium are the spins alone, without the orbital moments that spin–orbit coupling brings. The real moments on uranium, and their order, may be quite different, or they may vanish.", "Spin–orbit coupling, which is left out, splits the 5f bands of uranium, and may change the band gap markedly.", "r²SCAN+rVV10 can choose the wrong magnetic order, or give one to a crystal that really has none."], "caution": "Some of these results are doubtful; see the notes after them.", "values": {"refractive_index_at_long_wavelengths": 2.83, "electronic_permittivity": 8.0, "refractive_index_at_589_nm": 2.53, "refractive_index_at_589_nm_by_polarisation": {"along a": 2.4, "along b": 2.53, "perpendicular to the ab plane": 2.65}, "birefringence_at_long_wavelengths": 0.5, "birefringence_at_589_nm": 0.248, "abbe_number": null, "onset_of_direct_absorption_at_1_per_μm_eV": 0.87, "onset_above_band_gap_eV": 0.12, "onset_of_direct_absorption_at_10_per_μm_eV": 1.75, "direct_absorption_at_589_nm_per_μm": 5.1, "efficiency_of_an_ideal_solar_cell_0.5_μm_thick_by_direct_absorption_percent": 22.2}, "structure": {"cell": {"a": 7.737, "b": 4.458, "c": 7.865, "beta": 109.07}, "sites": [["Na", "1a", 0, 0, 0], ["Na", "1e", 0.5, 0.5, 0], ["Y", "1f", 0, 0.5, 0.5], ["U", "1g", 0.5, 0, 0.5], ["Te", "2m", 0.2397, 0, 0.7375], ["Te", "2n", 0.2461, 0.5, 0.2587]], "relaxed_in": "r²SCAN+rVV10", "starting_structure": "a calculated one from the Alexandria database"}, "ground_state": {"method": "r²SCAN+rVV10", "program": "dft", "energy_above_hull_meV_per_atom": 4, "magnetic_order": "ferromagnetic", "kind_of_order_is_decided_in_this_method": false}, "notes_on_the_results": {"notes": ["Every transition is moved up by 0.54 eV, which makes the least direct gap 0.77 eV, as in HSE06. That is also its band gap, to within 0.02 eV.", "The transition across r²SCAN+rVV10's least direct gap, at Γ, is weak: its Kane energy 2|p|²/m is 0.01 eV, as a mean over polarisations. The first transition at that point whose mean Kane energy is 1 eV or more lies 1.10 eV higher.", "Some polarisation reaches 1 per μm at 0.86 eV, and at 0.99 eV all of them do, a spread of 0.13 eV. The first polarisation lies at 4° from a and the last nearly perpendicular to the ab plane, 81° apart.", "Up to 8 eV, the mean ε₂, smoothed by 0.1 eV, has peaks of 3.6 at 1.3 eV, 10 at 3.5 eV and 10 at 5.9 eV.", "Light of 589 nm lies above the direct gap, so the index there is the real part of a complex one, which we haven't tested and which can change fast with the wavelength. The mean index rises by 0.4168 from 656 to 486 nm, for an Abbe number of 3.7, which doesn't count, since the crystal absorbs at or near those wavelengths.", "Sunlight (AM1.5G) offers 57.3 mA/cm² above the band gap of 0.76 eV, of which a film 500 nm thick on a mirror, with no reflection at its front, absorbs 50.9. With only the radiative loss of a perfect absorber with that gap, a film's efficiency would be 22.2%. That is as uncertain as the absorption near the edge.", "The shift exceeds the gap that it corrects, so the strength of the absorption near the edge is uncertain. Where that absorption is strong, the index is uncertain too, even at long wavelengths. In a magnet one shift for all transitions is crude, and those within an ion's own shell, which colour many such crystals, are missing. With uranium, spin–orbit coupling could lower the edge by anything from almost nothing to about 1.2 eV, and no value from this spectrum is corrected for that. If p, d or f levels of uranium and Te form a band edge, spin–orbit coupling mixes them, which can brighten a weak or forbidden transition, though not one that parity forbids, and can shrink the spread between polarisations. r²SCAN+rVV10 misplaces the f levels of uranium, so the transitions from or to them are unreliable.", "The remaining notes are on the crystal's structure and ground state.", "The magnetic order is undecided, since the lowest states are too close to rank with confidence.", "The gap depends on the order: in r²SCAN+rVV10 and on the same k-points, another state, with opposed spins and no net moment, has a gap that is 0.08 eV wider.", "In r²SCAN+rVV10, a gap as narrow as this crystal's is often half the real one, or less."]}, "run_times": {"this_property": ["HSE06 single point with band energies, 3 runs (8 atoms, 45 k-points, spin-polarised): from 9.7 min to 21 min (both of those: bands at 9 k-points) on 16 vCPUs (Intel Xeon), summing to 43 min.", "PBEsol+U single point, 2 runs (8 atoms, 12 k-points, spin-polarised): 7 to 58 s each on 4 vCPUs (AMD EPYC).", "PBEsol+U search for the lowest filling of the orbitals (8 atoms, 12 k-points, spin-polarised, light settings): 35 s on 4 vCPUs (AMD EPYC).", "r²SCAN+rVV10 single point with independent-particle optics, 2 runs (8 atoms, 160 k-points, spin-polarised): 11 min (62 empty bands, k·p interpolation between the k-points) and 13 min (1 k-point for the optics, 29 empty bands) on 16 vCPUs (Intel Xeon).", "Together these used 18 vCPU-hours."]}}